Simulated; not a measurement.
{"formula": "Rb2PaI5Cl", "space_group": "I4mm", "property": "refractive index and optical absorption", "method": {"name": "r²SCAN+rVV10 by independent particles, moved to HSE06's gap, without excitons, local fields, phonons or spin–orbit coupling", "program": "dft", "known_error": "We have no test on magnets, and in our tests on 54 other crystals with direct gaps over 1.2 eV, it missed the refractive index measured below the gap by 3% on average."}, "notes": ["Spin–orbit coupling, which is left out, splits a partly filled f shell, and may change the gap and this spectrum markedly.", "The onsets share the error of HSE06's gap. We have no test on such magnets, and in our tests on four magnetic dioxides of actinides HSE06 missed the measured gap by 0.3 eV on average.", "The remaining notes are on the crystal's structure and ground state.", "Few compounds of Pa have been made, so a missing competing phase is likelier than usual.", "A partly filled 5f shell has several states in r²SCAN, and a calculation can end in one that is up to 0.1 eV per atom above the lowest, with another gap and another ranking of the magnetic orders.", "r²SCAN puts the filled 5f levels of protactinium too high and the empty ones too low, so the real gap may be much wider than r²SCAN's, as it was by 1.5 to 2 eV in our tests of three dioxides.", "With spin–orbit coupling a gap in r²SCAN+rVV10 is usually too narrow, so it needn't be nearer the real one than the gap without.", "r²SCAN+rVV10 can choose the wrong magnetic order, or give one to a crystal that really has none."], "caution": "Some of these results are doubtful; see the notes after them.", "values": {"refractive_index_at_long_wavelengths": 1.83, "electronic_permittivity": 3.34, "refractive_index_at_589_nm": 1.87, "refractive_index_at_589_nm_by_polarisation": {"across c": 1.88, "along c": 1.85}, "birefringence_at_long_wavelengths": 0.022, "birefringence_at_589_nm": 0.024, "abbe_number": 29, "onset_of_direct_absorption_at_1_per_μm_eV": 4.21, "onset_above_band_gap_eV": 0.97, "onset_of_direct_absorption_at_10_per_μm_eV": 5.19, "direct_absorption_at_589_nm_per_μm": 0, "efficiency_of_an_ideal_solar_cell_0.5_μm_thick_by_direct_absorption_percent": 0.1}, "structure": {"cell": {"a": 8.4, "c": 11.061}, "sites": [["Rb", "4b", 0, 0.5, 0], ["Pa", "2a", 0, 0, 0.243], ["I", "2a", 0, 0, 0.5135], ["I", "8c", 0.2552, 0.2552, 0.2534], ["Cl", "2a", 0, 0, 0.0084]], "relaxed_in": "r²SCAN+rVV10", "starting_structure": "a calculated one from the Alexandria database"}, "ground_state": {"method": "r²SCAN+rVV10", "program": "dft", "energy_above_hull_meV_per_atom": 29, "magnetic_order": "antiferromagnetic"}, "notes_on_the_results": {"notes": ["Every transition is moved up by 2.07 eV, which makes the least direct gap 3.24 eV, as in HSE06. That is also its band gap.", "The transition across r²SCAN+rVV10's least direct gap is forbidden or nearly so: its Kane energy 2|p|²/m is under 0.01 eV. No transition at that point up to 3.0 eV higher has a mean Kane energy of 1 eV.", "Direct absorption that is under 1 per μm, but can still matter in a thick piece, begins at the least direct gap of 3.24 eV.", "Some polarisation reaches 1 per μm at 4.11 eV, and each has done so by 4.41 eV. But they don't all reach it at once until 4.87 eV. By axis, it is first reached at 4.39 eV across c and 4.11 eV along c.", "Up to 10 eV, the mean ε₂, smoothed by 0.1 eV, has peaks of 3.3 at 6.3 eV and 6.5 at 9.3 eV.", "The shift exceeds the gap that it corrects, so the strength of the absorption near the edge is uncertain. Where that absorption is strong, the index is uncertain too, even at long wavelengths. In a magnet one shift for all transitions is crude, and those within an ion's own shell, which colour many such crystals, are missing. With Pa, spin–orbit coupling could lower the edge by anything from almost nothing to about 1.2 eV, and no value from this spectrum is corrected for that. If p, d or f levels of Pa and I form a band edge, spin–orbit coupling mixes them, which can brighten a weak or forbidden transition, though not one that parity forbids, and can shrink the spread between polarisations. r²SCAN+rVV10 misplaces the f levels of Pa, so the transitions from or to them are unreliable.", "The order of its spins splits polarisations that the given structure makes alike, so the spread of the onsets is unsure, and the birefringence may owe something to that order.", "The remaining notes are on the crystal's structure and ground state.", "The ground state's moments on protactinium are the spins alone, without the orbital moments that spin–orbit coupling brings. The real moments on protactinium, and their order, may be quite different, or they may vanish.", "The spins lie 8.1 Å or more apart and hardly couple, so they would be paramagnetic at all but the lowest temperatures."]}, "run_times": {"this_property": ["HSE06 single point with band energies, 2 runs (18 atoms, 8 k-points, bands at 4 k-points, spin-polarised): 5.8 to 6.2 min each on 32 vCPUs (Intel Xeon).", "PBEsol+U single point, 2 runs (18 atoms, 4 k-points, spin-polarised): 15 to 18 s each on 4 vCPUs (Intel Xeon).", "PBEsol+U search for the lowest filling of the orbitals (18 atoms, 4 k-points, spin-polarised, light settings): 14 s on 4 vCPUs (Intel Xeon).", "r²SCAN+rVV10 single point with independent-particle optics, 2 runs (18 atoms, 64 k-points, spin-polarised): 2.6 min (1 k-point for the optics, 57 empty bands) and 39 min (152 empty bands, k·p interpolation between the k-points) on 16 vCPUs (Intel Xeon).", "Together these used 18 vCPU-hours."]}}